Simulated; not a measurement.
{"formula": "Ti8VSn2", "space_group": "Immm", "property": "magnetic ground state among collinear orders", "method": {"name": "r²SCAN", "program": "dft", "known_error": "On metals of V to Ni other than oxides and halides in our tests, it told rightly whether a magnet has a net moment or is an antiferromagnet in 82 of 96, made strong magnets' net moments 14% too large on average, and gave moments to 13 of 22 that have no magnetic order. Its competing phases and elements may have used any of our builds. Put on one zero, their energies agreed within 0.13 meV per atom in nine of ten, but about one magnetic run in fifty ended in another state."}, "notes": ["The moments are spins alone, and a site's is that within a sphere whose radius is about 0.4 of its atom's shortest bond.", "A label such as Ti1 counts that element's sites, in the structure's order.", "The values with spin–orbit coupling rest on a further run, with no atom moved and the spins started along c. All the others leave it out.", "Plain r²SCAN's moments in the antiferromagnetic metals that we tested were about right where the measured ones are large, but 1 to 2 μB too high where those are about 2 μB or less. Plain r²SCAN also gives moments, small or large, to many metals that have no magnetic order."], "caution": "Some of these results are doubtful; see the notes after them.", "structure": {"cell": {"a": 4.739, "b": 6.289, "c": 13.142}, "sites": [["Ti", "4g", 0, 0.2637, 0], ["Ti", "4i", 0, 0, 0.1674], ["Ti", "8l", 0, 0.2229, 0.3719], ["V", "2b", 0, 0.5, 0.5], ["Sn", "4j", 0.5, 0, 0.308]], "relaxed_in": "r²SCAN", "starting_structure": "a calculated one from the Alexandria database"}, "values": {"magnetic_order": "antiferromagnetic", "kind_of_order_is_decided_in_this_method": true, "net_moment_μB_per_formula_unit": 0.0, "site_moments_μB": {"Ti1": [0.58, -0.58], "Ti2": [0.82, -0.82], "Ti3": [0.23, -0.23, 0.09, -0.09], "V": [1.27, -1.27]}, "with_spin_orbit": {"sizes_of_spin_moments_μB": {"Ti": {"from": 0.08, "to": 0.81}, "V": 1.27}}, "without_it_on_the_same_k_points": {"sizes_of_spin_moments_μB": {"Ti": {"from": 0.08, "to": 0.81}, "V": 1.27}}, "list_of_orders": [{"order": "the ground state's order (spins opposed in all of the Ti1–V pairs at 2.89 Å, all of the Ti1–Ti1 pairs at 2.99 Å, all of the Ti2–V pairs at 3.20 Å and half of the Ti2–Ti2 pairs at 4.53 Å)", "energy_meV_per_magnetic_atom": -5.6}, {"order": "spins opposed in all of the Ti1–V pairs at 2.89 Å, none of the Ti1–Ti1 pairs at 2.99 Å, all of the Ti2–V pairs at 3.20 Å and all of the Ti2–Ti2 pairs at 4.53 Å", "energy_meV_per_magnetic_atom": -5.0}, {"order": "spins opposed in all of the Ti1–V pairs at 2.89 Å, none of the Ti1–Ti1 pairs at 2.99 Å, all of the Ti2–V pairs at 3.20 Å and none of the Ti2–Ti2 pairs at 4.53 Å", "energy_meV_per_magnetic_atom": 0}]}, "ground_state": {"method": "r²SCAN", "program": "dft", "energy_above_hull_meV_per_atom": 68}, "notes_on_the_results": {"notes": ["By their coarse meshes of k-points, the list's energies can be several meV off.", "Spins are opposed in all of the Ti2–V pairs at 3.23 Å and in none of the Ti2–Ti2 pairs at 4.40 Å. The spins form alternating (011) layers, 0.9 to 3.8 Å apart.", "This is the lowest state found from 21 collinear starts. The list's distances and energies, per magnetic atom, are from rougher runs with fewer k-points, on the structure relaxed from parallel spins. With the two compared states relaxed and with the full k-points, this state lies 8.2 meV per magnetic atom below the state that parallel spins led to. Some spins of a parallel start turned over by themselves, so there is no relaxed parallel state to compare with. The list leaves out further states, from +33 up. The atoms that count as magnetic here are 1/4 of the Ti and all of the V.", "In its magnetic order, a distortion shifts atoms by up to 0.01 Å, which is averaged out in the structure that is given."]}}